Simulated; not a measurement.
{"formula": "Sr2RhAg", "space_group": "Amm2", "property": "optical response and colour of a metal", "method": {"name": "r²SCAN", "program": "dft", "known_error": "In our tests on 21 metals, its reflectance near 633 nm missed the measured one by 4 percentage points in the median, but by 19 to 28 in copper, TiN and AuAl₂, and in an earlier test by 38 in VN."}, "notes": ["The spectrum is that of independent particles, without local fields or spin–orbit coupling. The free electrons' damping isn't calculated, but taken as 0.1 eV. The transitions between bands are smeared by 0.1 eV, and their lifetimes, which would smooth peaks and dips, are left out.", "A reflectance is a flat surface's at normal incidence, and the colour is that of its mirror reflection in daylight. They and ε are means over polarisations. The film is free-standing and has that mean ε, and the sunlight is AM1.5G. The sphere is far smaller than the wavelength, and a value for a range is a mean over photon energy. The dip is the lowest clear local minimum from 390 to 750 nm, and its place is only rough.", "r²SCAN puts the filled d bands of Ag too high, so any transitions from them begin too low, in a true metal by some tenths of an eV.", "The lowest plasmon is taken as the first energy at which ε₁ rises through zero with an ε₂ under 2, or under 5 if that zero is sharp. The strongest peak of energy loss can lie far higher."], "values": {"unscreened_plasma_energy_of_free_electrons_eV": 1.59, "least_unscreened_plasma_energy_over_polarisations_eV": 1.51, "polarisation_of_plasmon_and_onset": "none, as they are those of the mean ε", "lowest_plasmon_eV": 5.65, "interband_onset_eV": null, "reflectance_percent": {"450 nm": 47, "550 nm": 53, "633 nm": 52, "650 nm": 52}, "permittivity_at_633_nm": {"ε1": -2.0, "ε2": 16}, "dip_in_reflectance": {"wavelength_nm": 430, "reflectance_percent": 46}, "interband_ε2": {"0.5 eV": 47, "0.75 eV": 41, "1 eV": 29, "1.25 eV": 20, "1.5 eV": 20, "2 eV": 15, "3 eV": 9.7, "5 eV": 2.2}, "plasmonic_quality_−ε1/ε2_at_633_nm": 0.13, "colour_CIELAB": {"L*": 77, "a*": -1, "b*": 5, "C*": 5}, "sunlight_absorbed_by_an_opaque_piece_percent": 47, "daylight_through_a_10_nm_film_percent": 34, "width_of_hyperbolic_range_eV": 0.0, "absorption_of_a_small_sphere_in_water_um2_per_um3": {"400 to 700 nm": 23, "700 to 1350 nm": 6.5}, "mean_interband_ε2_from_800_to_2500_nm": 30}, "structure": {"cell": {"a": 4.532, "b": 4.382, "c": 11.329}, "sites": [["Sr", "2a", 0, 0, 0], ["Sr", "2b", 0.5, 0, 0.2802], ["Rh", "2a", 0, 0, 0.7073], ["Ag", "2b", 0.5, 0, 0.5762]], "relaxed_in": "r²SCAN", "starting_structure": "a calculated one from the Alexandria database"}, "ground_state": {"method": "r²SCAN", "program": "dft", "energy_above_hull_meV_per_atom": 48, "magnetic_order": "none"}, "notes_on_the_results": {"notes": ["The free electrons' plasma energy is 1.59 eV (1.7 along a, 1.5 along b and 1.6 along c). The mean ε₁ first rises through zero at 0.12 eV, but with an ε₂ of 117 that is too damped to count as a plasmon. The lowest zero that is sharp, or has little loss, is the plasmon at 5.65 eV. By axis, the lowest plasmons are: 5.71 eV along a, none under 8 eV (a zero at 0.16 eV is too damped) along b and 6.62 eV (a zero at 0.13 eV is too damped) along c.", "Up to 8 eV, the mean ε₂ of the transitions between bands has a local peak of 2.6 at 6.8 eV. It is already over 1 at 0.3 eV, the lowest energy that is looked at, so no onset is given. A clear window, in which it stays under 1 just above the plasmon, is looked for only where the plasmon lies under 5 eV.", "At 633 nm, by axis, ε is −7.3 + 18i along a, 0.14 + 14i along b and 1.3 + 16i along c. Depending on the polarisation, it reflects 61% along a, 47% along b and 48% along c, a contrast of 14 points.", "Between 0.5 and 5 eV, a small sphere of it in water absorbs with its most prominent peak at 4.40 eV, where its cross-section for each volume is 138 μm² per μm³ and ε is −2.7 + 2.0i for the polarisation that absorbs most. The sphere's plasmon needs ε₁ near −3.5 and a small ε₂.", "From 1.06 eV to 2.99 eV, ε₁ is negative for one polarisation and positive for another, and that is the widest of several such stretches. But to count as hyperbolic it has to be larger in size than ε₂ in both, and no such range is 0.05 eV wide. Within that stretch it comes nearest at 1.64 eV, where ε is −9.1 + 20i along a, 0.05 + 17i along b and 5.5 + 15i along c."]}, "run_times": {"this_property": ["r²SCAN single point with independent-particle optics (4 atoms, 560 k-points, 140-point k-mesh for the optics, 76 bands, k·p interpolation between the k-points): 38 s on 4 vCPUs (AMD EPYC)."]}}